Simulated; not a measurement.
{"material": "amorphous Hf₉₁Si₉ oxynitride with 22% N", "nominal_atomic_percent": {"Hf": 32.48, "N": 14.15, "O": 50.16, "Si": 3.21}, "how_its_cells_were_made": "The learned potential PET-MAD-S 1.6 cooled 6 melts of about 99 atoms (starting temperature 4300 to 4500 K) at 96 to 290 K/ps, with its pressure corrected to DFT's, to 45% of their starting temperature, and then to 300 K in a few ps. VASP, in r²SCAN+rVV10 without spin, then relaxed each glass's atoms and volume at 0 K. Springs kept the hot anions from pairing. So fast a quench leaves more disorder than a real glass has, and the composition may really crystallise or unmix.", "cells": 6, "density": {"method": "The volume that VASP's r²SCAN+rVV10 gave after the learned potential's quench.", "known_error": "It was 4% from the measured density (root mean square) in 45 oxide glasses and dense films.", "g_per_cm3": 9.12}, "thermal_conductivity": {"method": "Calculated by the harmonic theory of Allen and Feldman, in r²SCAN+rVV10 without spin, by our plane-wave PAW DFT code. That relaxed each cell's atoms again at its volume, to 0.003 eV/Å, and found its force constants by perturbation theory, at 500 eV and Γ. They were interpolated to 4×4×4 wavevectors, with the long-ranged forces of the Born charges. A mode's diffusivity sums its couplings to the others by the heat flux, and we gave that sum's delta function a Gaussian's standard deviation of 1.1 to 1.2 meV, which is four spacings of the lower half of the modes. The modes have Bose–Einstein statistics, and the structure is frozen at every temperature. Anharmonicity, the long free paths of sound waves, any electrons' heat and a film's interfaces are left out.", "known_error": "It usually reads low, and it failed its check on films. For about 55 bulk oxide glasses at room temperature, it gave a median 0.8 of the measured value, and 0.65 to 1.1 for eight in ten. About a quarter of those were measured as diffusivities, which we multiplied by our own heat capacities. For 19 oxide and nitride films the median was 0.8 too, but that range was 0.5 to 1.6, and it predicted the changes between one laboratory's films no better than assuming none. In–Zn and In–Ga–Zn oxides read 0.45 to 0.75, and no oxide of Hf or Zr could be checked. Other temperatures are nearly unchecked, and the cold values can be much lower still, as Si₃N₄'s was at 100 K.", "numerical_tests": "In tests on three to fourteen oxide cells each, other k-points, a higher cutoff or HSE06 moved the value at 300 K by under 2%. Twice the atoms moved Al₂O₃'s by 2%, and SiO₂'s by −1 ± 8%. VASP's force constants, with our own sum, agreed within 3% in two cells.", "at_300_k_w_per_m_k": 0.771, "its_standard_error_over_the_cells": 0.01, "by_cell_at_300_k_w_per_m_k": {"1": 0.738, "2": 0.793, "3": 0.756, "4": 0.764, "5": 0.769, "6": 0.806}, "thermal_diffusivity_at_300_k_mm2_per_s": 0.315, "by_temperature_w_per_m_k": {"100 K": 0.386, "150 K": 0.524, "200 K": 0.632, "250 K": 0.712, "300 K": 0.771, "400 K": 0.845, "500 K": 0.887, "600 K": 0.913}}, "minimum_thermal_conductivity": {"method": "Cahill and Pohl's formula, for comparison, with the speeds of sound from Voigt's averages of VASP's r²SCAN+rVV10 elastic constants. For those a learned potential proposed how the ions follow a strain.", "known_error": "For about 75 oxides and nitrides, the value at 300 K was a median 1.0 times the measured one, and 0.7 to 1.6 for eight in ten. Such cells' Young's moduli average about a fifth under the measured ones, so the speeds are probably a tenth low.", "longitudinal_and_transverse_speeds_km_per_s": [4.72, 2.48], "at_300_k_w_per_m_k": 0.9, "at_high_temperature_w_per_m_k": 1.0}, "thermodynamics": {"method": "Our harmonic sums over the same r²SCAN+rVV10 modes of our DFT code, at constant volume.", "known_error": "They weren't checked against measurements. They leave out anharmonicity, expansion, the glass transition and the configurational entropy.", "heat_capacity_j_per_g_k": {"100 K": 0.115, "150 K": 0.168, "200 K": 0.211, "250 K": 0.243, "300 K": 0.268, "400 K": 0.3, "500 K": 0.319, "600 K": 0.331}, "vibrational_entropy_at_300_k_j_per_k_and_mole_of_atoms": 20.1, "zero_point_energy_mev_per_atom": 70.9}, "vibrations": {"method": "Our sums over the same harmonic r²SCAN+rVV10 modes and Allen–Feldman diffusivities of our DFT code, with the cells pooled. A participation ratio is 1 where all atoms share a mode's energy equally.", "known_error": "They weren't checked against measurements. In four cells of various glasses, VASP's wavenumbers agreed within about 5 cm⁻¹ (root mean square). So small a cell describes the lowest band poorly, and overstates a localised mode's participation ratio.", "columns": ["per cent of the modes", "their mean diffusivity in mm²/s", "per cent of the conductivity at 300 K", "their mean participation ratio at Γ", "per cent of the infrared intensity at Γ, by the Born charges of every cell"], "by_wavenumber_per_cm": {"0 to 100": [10.5, 0.497, 22.2, 0.23, 1.0], "100 to 200": [19.6, 0.345, 27.8, 0.28, 4.4], "200 to 300": [13.4, 0.226, 11.5, 0.31, 15.5], "300 to 400": [12.2, 0.283, 11.8, 0.3, 23.3], "400 to 500": [12.7, 0.293, 11.0, 0.3, 21.1], "500 to 600": [12.2, 0.281, 8.5, 0.29, 15.6], "600 to 700": [7.8, 0.29, 4.6, 0.26, 6.8], "700 to 800": [6.2, 0.216, 2.2, 0.19, 4.4], "800 to 900": [3.0, 0.091, 0.3, 0.07, 3.1], "900 to 1000": [1.5, 0.063, 0.1, 0.05, 2.7], "1000 to 1100": [0.7, 0.042, 0.0, 0.03, 1.9], "1100 to 1200": [0.1, 0.011, 0.0, 0.02, 0.1]}}, "dielectric_response": {"method": "Perturbation theory in r²SCAN+rVV10 by our DFT code, on a shifted 2×2×2 mesh, with the ions' part from the harmonic modes at Γ. One soft mode can dominate that part in a cell, so these are medians over every cell.", "known_error": "These weren't themselves checked against measurements. In 356 oxide cells both constants were a median 2% above those of a method in VASP, whose static constant erred by about 25% against measured oxides. That one was 1.6 to 1.8 times too high for five of nine films with much La or Zr, and only 0.4 to 0.6 of the four highest measured constants, those of Nb₂O₅, SrTa₂O₆, LaLuO₃ and a bismuth borate.", "electronic_dielectric_constant": 4.79, "static_dielectric_constant": 21.0, "mean_born_charges_e": {"Hf": 4.86, "N": -3.05, "O": -2.51, "Si": 3.44}}, "notes_on_the_results": {"remarks": ["1 of the 6 melts showed Bragg peaks at first, and ended amorphous only when cooled again, faster."]}, "run_times": ["r²SCAN+rVV10 relaxation, perturbation theory with a field and Allen–Feldman sums in our DFT code, 6 runs (98 to 101 atoms): 821 to 1,006 s each on 16 vCPUs (AMD EPYC)."]}